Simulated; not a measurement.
{"material": "amorphous P₂O₅ on SiGe", "family": "amorphous insulators on silicon, germanium and other cubic channels", "design": {"channel": "SiGe", "host": "P", "guest": null, "share": 0.4, "nitrogen": 0}, "what": "one periodic stack of amorphous P₂O₅ and SiGe(001), with two interfaces", "formula": "Ge44O106P36Si44", "method": "A stack is periodic, with two abrupt interfaces on SiGe(001), and has no native oxide, interlayer, hydrogen or fixed charge. The insulator has just enough extra anions to take the electrons of the faces' cut bonds. The channel is an unstrained, ordered cell of eight atoms, and not a random alloy. The insulator was melted and quenched between the faces by the learned potential PET-MAD, with every mass set to 25 u, under restraints that keep the channel whole, its back bonds free of anions, the anions apart and the film unpolarised. Then r²SCAN relaxed it for up to about eight steps at one k-point, with the channel's inner planes held, and lined up the two sides by the potentials at their atoms. The insulator's edges are medians over 6 cells of the glass alone, which PET-MAD quenched and r²SCAN relaxed. They are from PBE0 with 1/ε∞ of exact exchange, in one snapshot of PET-MAD's zero-point and 300 K vibrations. The channel's edges are HSE06's at r²SCAN's lattice, with the valence edge raised as spin–orbit coupling raises r²SCAN's. The code is our DFT code, but for the channel's lattice and spin–orbit shift and the glass's ε∞, which are VASP's.", "check_against_measurements": {"summary": "This method failed its check, against internal photoemission from one group on 12 channels and photoemission from seven groups on silicon. Between channels, a change in the insulator's conduction edge over the channel's valence edge was 0.68 eV off (root mean square), where 0.5 was allowed and predicting no change gives 0.70. A change of insulator was 0.69 eV off for electrons, against 0.64, and 0.87 for holes, against 0.92. Without silica, both were about twice as far off as predicting no change. Against internal photoemission, the conduction edges of insulators other than silica lay 0.5 eV too low on silicon, on average, and 0.5 eV too high on germanium. Barriers for holes were 0.7 eV too high on average, and Al₂O₃'s and HfO₂'s on silicon 0.9 to 2.3 eV too high. Nine of the alloy channels weren't compared, SiGe among them. The channel's gap, which the barrier for electrons subtracts, is unchecked, as are the density, the permittivity and the bonds.", "properties": {}}, "caveats": ["The potential feels no long-range field, and it sets where the ions near the interface end up, and so the interface's dipole. Melting eight pairs again in r²SCAN moved their mean barriers by up to 0.7 eV, and the standard errors leave that out.", "A stack has a gap if r²SCAN gives it over 0.3 eV at its one k-point. The others are averaged in, and the mean is unsound if they are the majority.", "By our own rule, a cell is partly crystallised if its cations' strongest Bragg peak is over half a perfect crystal's. Glassy ones have 0.15 to 0.4 of it, and some lie between.", "The hybrid's gaps of these glasses can miss those of real films by about 2 eV either way. Silica's is 9.9 eV against a measured 8.9 (Afanas'ev and Stesmans, 2000)."], "this_stack": {"electron_barrier_ev": 3.028, "hole_barrier_ev": 5.0, "r2scan_gap_at_one_k_point_ev": 1.077}, "mean_of_all_stacks": {"electron_barrier_ev": 3.925, "hole_barrier_ev": 4.102, "percent_with_a_gap": 50.0}, "partly_crystallised": false, "strongest_bragg_peak_of_the_cations": 0.202, "mean_atom_of_the_channel_faces": {"bonds_to_insulator_anions": 2.188, "bonds_to_insulator_cations": 0.0, "bonds_along_the_face": 0.0, "share_with_under_four_bonds": 0.0}, "largest_force_left_ev_angstrom": 0.383, "quench_ps": 14.4, "structure_from_learned_potential": {"lattice_angstrom": [[11.106, 0.0, 0.0], [0.0, 11.106, 0.0], [0.0, 0.0, 35.61]], "sites_fractional": [["Si", 0.0361, 0.0119, 0.3911], ["Ge", 0.2351, 0.2306, 0.3846], ["Si", 0.0283, 0.5446, 0.4022], ["Ge", 0.2521, 0.7211, 0.388], ["Si", 0.5094, 0.0093, 0.3762], ["Ge", 0.7222, 0.2138, 0.3872], ["Si", 0.5266, 0.5245, 0.39], ["Ge", 0.731, 0.7346, 0.3844], ["Si", 0.11, 0.3844, 0.3548], ["Ge", 0.3717, 0.1251, 0.3434], ["Si", 0.1286, 0.868, 0.3524], ["Ge", 0.3887, 0.6153, 0.3479], ["Si", 0.622, 0.3754, 0.3528], ["Ge", 0.8884, 0.1156, 0.3528], ["Si", 0.6226, 0.8694, 0.3442], ["Ge", 0.8876, 0.6148, 0.3531], ["Si", 0.0036, 0.2518, 0.3137], ["Ge", 0.2424, 0.9929, 0.3102], ["Si", 0.0023, 0.7484, 0.3132], ["Ge", 0.244, 0.4944, 0.313], ["Si", 0.5038, 0.2549, 0.3111], ["Ge", 0.7526, 0.0017, 0.3113], ["Si", 0.4998, 0.7461, 0.3091], ["Ge", 0.7498, 0.4979, 0.3133], ["Si", 0.1223, 0.125, 0.2729], ["Ge", 0.3778, 0.375, 0.2729], ["Si", 0.1223, 0.625, 0.2729], ["Ge", 0.3778, 0.875, 0.2729], ["Si", 0.6223, 0.125, 0.2729], ["Ge", 0.8778, 0.375, 0.2729], ["Si", 0.6223, 0.625, 0.2729], ["Ge", 0.8778, 0.875, 0.2729], ["Si", 0.0027, 0.0, 0.2339], ["Ge", 0.2472, 0.25, 0.2339], ["Si", 0.0027, 0.5, 0.2339], ["Ge", 0.2472, 0.75, 0.2339], ["Si", 0.5027, 0.0, 0.2339], ["Ge", 0.7472, 0.25, 0.2339], ["Si", 0.5027, 0.5, 0.2339], ["Ge", 0.7472, 0.75, 0.2339], ["Si", 0.1223, 0.375, 0.1949], ["Ge", 0.3778, 0.125, 0.1949], ["Si", 0.1223, 0.875, 0.1949], ["Ge", 0.3778, 0.625, 0.1949], ["Si", 0.6223, 0.375, 0.1949], ["Ge", 0.8778, 0.125, 0.1949], ["Si", 0.6223, 0.875, 0.1949], ["Ge", 0.8778, 0.625, 0.1949], ["Si", 0.0027, 0.25, 0.1559], ["Ge", 0.2472, 0.0, 0.1559], ["Si", 0.0027, 0.75, 0.1559], ["Ge", 0.2472, 0.5, 0.1559], ["Si", 0.5027, 0.25, 0.1559], ["Ge", 0.7472, 0.0, 0.1559], ["Si", 0.5027, 0.75, 0.1559], ["Ge", 0.7472, 0.5, 0.1559], ["Si", 0.1223, 0.125, 0.117], ["Ge", 0.3778, 0.375, 0.117], ["Si", 0.1223, 0.625, 0.117], ["Ge", 0.3778, 0.875, 0.117], ["Si", 0.6223, 0.125, 0.117], ["Ge", 0.8778, 0.375, 0.117], ["Si", 0.6223, 0.625, 0.117], ["Ge", 0.8778, 0.875, 0.117], ["Si", 0.0012, 0.0016, 0.0778], ["Ge", 0.2462, 0.2574, 0.0754], ["Si", 0.002, 0.4981, 0.0761], ["Ge", 0.2427, 0.7553, 0.0787], ["Si", 0.5024, 0.0065, 0.0773], ["Ge", 0.75, 0.2509, 0.0765], ["Si", 0.5065, 0.4979, 0.0785], ["Ge", 0.7493, 0.7487, 0.0752], ["Si", 0.109, 0.3671, 0.0349], ["Ge", 0.3889, 0.1392, 0.036], ["Si", 0.1118, 0.8741, 0.038], ["Ge", 0.3861, 0.6358, 0.0439], ["Si", 0.6018, 0.3533, 0.0391], ["Ge", 0.8987, 0.1382, 0.0369], ["Si", 0.6233, 0.8832, 0.0386], ["Ge", 0.8751, 0.6189, 0.0333], ["Si", 0.0285, 0.1856, 0.9812], ["Ge", 0.2441, 0.0099, 0.0039], ["Si", 0.0338, 0.7158, 0.997], ["Ge", 0.241, 0.5212, 0.0089], ["Si", 0.5273, 0.2092, 0.9838], ["Ge", 0.7464, 0.0259, 0.0034], ["Si", 0.464, 0.7934, 0.0053], ["Ge", 0.7165, 0.4829, 0.9998], ["P", 0.598, 0.7733, 0.9338], ["O", 0.8166, 0.8973, 0.6071], ["O", 0.3438, 0.477, 0.9691], ["O", 0.8882, 0.1733, 0.535], ["O", 0.9262, 0.5712, 0.4888], ["P", 0.8828, 0.4593, 0.4645], ["O", 0.399, 0.9591, 0.9049], ["O", 0.4539, 0.5916, 0.8443], ["P", 0.056, 0.9572, 0.6883], ["O", 0.1673, 0.1571, 0.8349], ["P", 0.226, 0.7736, 0.7168], ["O", 0.2151, 0.9007, 0.8794], ["P", 0.9702, 0.767, 0.9148], ["O", 0.3234, 0.6988, 0.8951], ["O", 0.3529, 0.2695, 0.4197], ["O", 0.5663, 0.0968, 0.8137], ["O", 0.3663, 0.4545, 0.708], ["O", 0.5214, 0.2996, 0.8471], ["O", 0.0763, 0.2228, 0.5675], ["O", 0.4209, 0.021, 0.5218], ["P", 0.9968, 0.6865, 0.4713], ["O", 0.634, 0.9264, 0.5224], ["P", 0.2535, 0.5063, 0.6952], ["P", 0.9147, 0.4115, 0.9443], ["O", 0.6765, 0.1637, 0.6087], ["O", 0.3313, 0.386, 0.482], ["O", 0.1688, 0.1572, 0.9875], ["O", 0.4313, 0.9375, 0.4075], ["O", 0.2592, 0.3589, 0.5793], ["O", 0.8912, 0.6942, 0.8919], ["O", 0.8318, 0.0997, 0.9042], ["O", 0.9798, 0.5199, 0.9556], ["O", 0.3153, 0.8765, 0.7261], ["O", 0.6583, 0.9186, 0.7798], ["O", 0.9848, 0.4393, 0.434], ["P", 0.9858, 0.11, 0.5609], ["O", 0.5665, 0.104, 0.8847], ["O", 0.9879, 0.9906, 0.7209], ["P", 0.4448, 0.6251, 0.8831], ["O", 0.6167, 0.6329, 0.4014], ["O", 0.462, 0.0623, 0.5901], ["O", 0.2068, 0.1812, 0.6237], ["O", 0.4437, 0.8292, 0.5929], ["O", 0.9973, 0.9472, 0.6484], ["O", 0.3016, 0.5738, 0.784], ["O", 0.7989, 0.3821, 0.5548], ["P", 0.5016, 0.0677, 0.6797], ["O", 0.3628, 0.8922, 0.0005], ["O", 0.4518, 0.4708, 0.4263], ["O", 0.5507, 0.7128, 0.8967], ["O", 0.4756, 0.8806, 0.4719], ["P", 0.2065, 0.7539, 0.8749], ["O", 0.604, 0.1522, 0.6777], ["O", 0.8097, 0.0682, 0.658], ["O", 0.8119, 0.0035, 0.4681], ["O", 0.1686, 0.5872, 0.3996], ["O", 0.1113, 0.3598, 0.8097], ["P", 0.2604, 0.9807, 0.9117], ["O", 0.487, 0.0087, 0.7179], ["O", 0.9746, 0.9291, 0.4242], ["O", 0.1877, 0.7371, 0.8352], ["O", 0.2291, 0.112, 0.9007], ["P", 0.469, 0.4616, 0.9528], ["O", 0.7618, 0.47, 0.4488], ["O", 0.9772, 0.6653, 0.4279], ["O", 0.4996, 0.3246, 0.9521], ["O", 0.1588, 0.7307, 0.7523], ["O", 0.9853, 0.2926, 0.9517], ["P", 0.8745, 0.9935, 0.6274], ["P", 0.8215, 0.2956, 0.5257], ["P", 0.6364, 0.2106, 0.4693], ["O", 0.9103, 0.7983, 0.4784], ["O", 0.5095, 0.9625, 0.6497], ["P", 0.0651, 0.4837, 0.8284], ["O", 0.1576, 0.6436, 0.9885], ["O", 0.7319, 0.2189, 0.439], ["O", 0.1291, 0.1189, 0.4021], ["P", 0.5668, 0.9454, 0.8075], ["O", 0.1102, 0.734, 0.9062], ["O", 0.7698, 0.8294, 0.4242], ["P", 0.2648, 0.1954, 0.8649], ["O", 0.8908, 0.4085, 0.9004], ["O", 0.7594, 0.3082, 0.8491], ["O", 0.996, 0.0675, 0.954], ["O", 0.4847, 0.2326, 0.542], ["O", 0.5714, 0.0861, 0.4728], ["O", 0.3767, 0.1346, 0.6685], ["O", 0.4553, 0.512, 0.9113], ["O", 0.8062, 0.958, 0.9608], ["O", 0.5739, 0.5299, 0.9707], ["P", 0.4193, 0.1254, 0.5518], ["P", 0.8887, 0.0171, 0.9305], ["O", 0.4302, 0.9389, 0.783], ["O", 0.2683, 0.9777, 0.4563], ["P", 0.3739, 0.9901, 0.7481], ["P", 0.2594, 0.086, 0.6498], ["P", 0.1844, 0.5889, 0.7674], ["O", 0.6041, 0.9187, 0.9234], ["O", 0.1314, 0.8353, 0.6893], ["P", 0.5369, 0.9718, 0.4998], ["O", 0.9002, 0.3436, 0.4908], ["O", 0.9854, 0.2586, 0.8576], ["P", 0.861, 0.8975, 0.4498], ["P", 0.7263, 0.1902, 0.6459], ["O", 0.4882, 0.76, 0.9599], ["O", 0.1185, 0.6993, 0.485], ["O", 0.536, 0.3005, 0.4601], ["O", 0.7806, 0.2955, 0.6625], ["O", 0.2881, 0.6761, 0.6956], ["O", 0.7005, 0.2419, 0.5065], ["O", 0.1663, 0.0555, 0.6793], ["O", 0.375, 0.1233, 0.8482], ["P", 0.5175, 0.0247, 0.9163], ["O", 0.0387, 0.0038, 0.5444], ["O", 0.9926, 0.172, 0.7889], ["O", 0.6074, 0.103, 0.3919], ["O", 0.1872, 0.4912, 0.6603], ["O", 0.1543, 0.5205, 0.73], ["O", 0.2187, 0.951, 0.9498], ["P", 0.0548, 0.2308, 0.8192], ["P", 0.8752, 0.3526, 0.8604], ["O", 0.9249, 0.4586, 0.8332], ["O", 0.4808, 0.1001, 0.9496], ["O", 0.2757, 0.3197, 0.8758], ["P", 0.361, 0.8952, 0.4436], ["P", 0.4036, 0.3593, 0.4493], ["O", 0.5345, 0.8916, 0.8436], ["P", 0.4342, 0.9426, 0.612], ["O", 0.2776, 0.1351, 0.5585], ["O", 0.3245, 0.7651, 0.4325], ["O", 0.9736, 0.766, 0.9583], ["O", 0.9543, 0.9082, 0.9076], ["P", 0.2095, 0.2402, 0.5806], ["O", 0.7142, 0.7353, 0.9477], ["O", 0.0666, 0.5679, 0.7921], ["O", 0.6625, 0.1538, 0.9853], ["O", 0.2969, 0.0952, 0.7479], ["O", 0.2966, 0.9707, 0.6276], ["O", 0.7864, 0.3979, 0.9615], ["P", 0.5138, 0.1707, 0.8464], ["O", 0.1267, 0.5211, 0.8622], ["O", 0.9318, 0.0999, 0.6016]]}, "structure_after_r2scan": {"lattice_angstrom": [[11.106, 0.0, 0.0], [0.0, 11.106, 0.0], [0.0, 0.0, 35.61]], "sites_fractional": [["Si", 0.0294, 0.0197, 0.3917], ["Ge", 0.232, 0.2311, 0.3866], ["Si", 0.0285, 0.5473, 0.4003], ["Ge", 0.2473, 0.73, 0.3901], ["Si", 0.5181, 0.006, 0.3781], ["Ge", 0.7206, 0.2187, 0.3864], ["Si", 0.5266, 0.5302, 0.3905], ["Ge", 0.7285, 0.7397, 0.3842], ["Si", 0.1131, 0.3872, 0.3564], ["Ge", 0.37, 0.1199, 0.3478], ["Si", 0.1243, 0.8729, 0.3537], ["Ge", 0.3858, 0.6235, 0.3499], ["Si", 0.6185, 0.3778, 0.3532], ["Ge", 0.8856, 0.1213, 0.3525], ["Si", 0.6244, 0.8713, 0.3429], ["Ge", 0.8857, 0.621, 0.3539], ["Si", 0.0058, 0.2552, 0.3137], ["Ge", 0.2427, 0.9931, 0.3108], ["Si", 0.0016, 0.7505, 0.3131], ["Ge", 0.2454, 0.4968, 0.3135], ["Si", 0.4999, 0.2511, 0.3122], ["Ge", 0.754, 0.0036, 0.3105], ["Si", 0.4995, 0.7468, 0.3089], ["Ge", 0.75, 0.499, 0.3137], ["Si", 0.1223, 0.125, 0.2729], ["Ge", 0.3778, 0.375, 0.2729], ["Si", 0.1223, 0.625, 0.2729], ["Ge", 0.3778, 0.875, 0.2729], ["Si", 0.6223, 0.125, 0.2729], ["Ge", 0.8778, 0.375, 0.2729], ["Si", 0.6223, 0.625, 0.2729], ["Ge", 0.8778, 0.875, 0.2729], ["Si", 0.0027, 0.0, 0.2339], ["Ge", 0.2472, 0.25, 0.2339], ["Si", 0.0027, 0.5, 0.2339], ["Ge", 0.2472, 0.75, 0.2339], ["Si", 0.5027, 0.0, 0.2339], ["Ge", 0.7472, 0.25, 0.2339], ["Si", 0.5027, 0.5, 0.2339], ["Ge", 0.7472, 0.75, 0.2339], ["Si", 0.1223, 0.375, 0.1949], ["Ge", 0.3778, 0.125, 0.1949], ["Si", 0.1223, 0.875, 0.1949], ["Ge", 0.3778, 0.625, 0.1949], ["Si", 0.6223, 0.375, 0.1949], ["Ge", 0.8778, 0.125, 0.1949], ["Si", 0.6223, 0.875, 0.1949], ["Ge", 0.8778, 0.625, 0.1949], ["Si", 0.0027, 0.25, 0.1559], ["Ge", 0.2472, 0.0, 0.1559], ["Si", 0.0027, 0.75, 0.1559], ["Ge", 0.2472, 0.5, 0.1559], ["Si", 0.5027, 0.25, 0.1559], ["Ge", 0.7472, 0.0, 0.1559], ["Si", 0.5027, 0.75, 0.1559], ["Ge", 0.7472, 0.5, 0.1559], ["Si", 0.1223, 0.125, 0.117], ["Ge", 0.3778, 0.375, 0.117], ["Si", 0.1223, 0.625, 0.117], ["Ge", 0.3778, 0.875, 0.117], ["Si", 0.6223, 0.125, 0.117], ["Ge", 0.8778, 0.375, 0.117], ["Si", 0.6223, 0.625, 0.117], ["Ge", 0.8778, 0.875, 0.117], ["Si", 0.9998, 0.0002, 0.0788], ["Ge", 0.2448, 0.2574, 0.0765], ["Si", 0.9997, 0.4978, 0.0771], ["Ge", 0.2439, 0.7534, 0.0795], ["Si", 0.4998, 0.0055, 0.0777], ["Ge", 0.7529, 0.2486, 0.0772], ["Si", 0.5046, 0.4988, 0.0794], ["Ge", 0.7474, 0.7491, 0.0761], ["Si", 0.1016, 0.3617, 0.037], ["Ge", 0.3791, 0.133, 0.0367], ["Si", 0.1082, 0.8698, 0.0402], ["Ge", 0.3826, 0.6287, 0.0437], ["Si", 0.6097, 0.361, 0.0409], ["Ge", 0.8895, 0.1268, 0.0372], ["Si", 0.6145, 0.8754, 0.0392], ["Ge", 0.8711, 0.619, 0.0351], ["Si", 0.0122, 0.164, 0.983], ["Ge", 0.2365, 0.0023, 0.006], ["Si", 0.0297, 0.7126, 0.0009], ["Ge", 0.231, 0.5143, 0.0129], ["Si", 0.528, 0.2244, 0.9958], ["Ge", 0.7324, 0.0175, 0.0052], ["Si", 0.4565, 0.7865, 0.0058], ["Ge", 0.7148, 0.4888, 0.9992], ["P", 0.5847, 0.7502, 0.9332], ["O", 0.7727, 0.9615, 0.612], ["O", 0.3282, 0.4607, 0.9727], ["O", 0.8941, 0.1916, 0.537], ["O", 0.9188, 0.5791, 0.488], ["P", 0.8776, 0.4681, 0.4632], ["O", 0.3877, 0.9358, 0.905], ["O", 0.4291, 0.5605, 0.8459], ["P", 0.0313, 0.9874, 0.6893], ["O", 0.1434, 0.1463, 0.8387], ["P", 0.1801, 0.7647, 0.7099], ["O", 0.2001, 0.8834, 0.8813], ["P", 0.9563, 0.7481, 0.9178], ["O", 0.3069, 0.6786, 0.896], ["O", 0.3528, 0.2785, 0.4212], ["O", 0.5386, 0.0534, 0.8102], ["O", 0.2941, 0.4419, 0.689], ["O", 0.5212, 0.2618, 0.8407], ["O", 0.0658, 0.2681, 0.5749], ["O", 0.4003, 0.0723, 0.5213], ["P", 0.9925, 0.6934, 0.4704], ["O", 0.6007, 0.9629, 0.5319], ["P", 0.177, 0.499, 0.6847], ["P", 0.9171, 0.403, 0.949], ["O", 0.6303, 0.2164, 0.6252], ["O", 0.3316, 0.3954, 0.4832], ["O", 0.1541, 0.1428, 0.9884], ["O", 0.4731, 0.918, 0.4126], ["O", 0.2465, 0.4092, 0.5861], ["O", 0.8756, 0.6661, 0.8988], ["O", 0.8208, 0.0829, 0.9037], ["O", 0.9892, 0.4984, 0.9662], ["O", 0.2996, 0.8277, 0.7219], ["O", 0.6207, 0.874, 0.7754], ["O", 0.9793, 0.4459, 0.4335], ["P", 0.9822, 0.1498, 0.5689], ["O", 0.5516, 0.071, 0.8805], ["O", 0.9698, 0.0171, 0.7234], ["P", 0.4246, 0.5976, 0.8844], ["O", 0.6171, 0.6375, 0.4029], ["O", 0.4437, 0.0909, 0.5906], ["O", 0.2067, 0.2236, 0.6281], ["O", 0.4163, 0.8557, 0.594], ["O", 0.9635, 0.9828, 0.6508], ["O", 0.276, 0.5788, 0.7715], ["O", 0.7887, 0.3908, 0.5551], ["P", 0.4757, 0.0711, 0.6848], ["O", 0.3531, 0.8826, 0.0031], ["O", 0.4521, 0.4806, 0.4278], ["O", 0.534, 0.6795, 0.8983], ["O", 0.4507, 0.9018, 0.4801], ["P", 0.192, 0.7374, 0.8754], ["O", 0.5814, 0.1475, 0.6927], ["O", 0.7954, 0.1234, 0.6651], ["O", 0.7992, 0.0035, 0.4714], ["O", 0.1693, 0.5942, 0.4025], ["O", 0.0871, 0.3435, 0.8087], ["P", 0.2516, 0.9624, 0.9129], ["O", 0.4484, 0.9897, 0.7183], ["O", 0.9663, 0.9432, 0.4263], ["O", 0.1744, 0.7235, 0.8355], ["O", 0.223, 0.095, 0.9018], ["P", 0.4527, 0.4465, 0.956], ["O", 0.7548, 0.4744, 0.4488], ["O", 0.9761, 0.6715, 0.4275], ["O", 0.4864, 0.3099, 0.9576], ["O", 0.1111, 0.7213, 0.7453], ["O", 0.966, 0.2735, 0.9551], ["P", 0.8455, 0.0478, 0.6318], ["P", 0.8166, 0.3082, 0.5252], ["P", 0.6353, 0.2193, 0.4689], ["O", 0.9049, 0.804, 0.478], ["O", 0.4889, 0.9867, 0.6496], ["P", 0.0565, 0.4718, 0.8272], ["O", 0.1545, 0.6424, 0.9929], ["O", 0.7313, 0.2253, 0.4392], ["O", 0.1143, 0.1314, 0.4047], ["P", 0.5325, 0.9037, 0.804], ["O", 0.0941, 0.7148, 0.9061], ["O", 0.7637, 0.8375, 0.424], ["P", 0.2521, 0.1781, 0.8657], ["O", 0.923, 0.4135, 0.9047], ["O", 0.7413, 0.3412, 0.8654], ["O", 0.9803, 0.0465, 0.955], ["O", 0.4865, 0.2706, 0.5484], ["O", 0.5662, 0.0965, 0.4734], ["O", 0.3568, 0.1496, 0.6754], ["O", 0.4327, 0.4878, 0.9138], ["O", 0.7832, 0.9485, 0.961], ["O", 0.5554, 0.5199, 0.9728], ["P", 0.4095, 0.1682, 0.5536], ["P", 0.8719, 0.0003, 0.9311], ["O", 0.3928, 0.9048, 0.7812], ["O", 0.2896, 0.0163, 0.443], ["P", 0.3358, 0.9479, 0.7455], ["P", 0.242, 0.1165, 0.6519], ["P", 0.1512, 0.5823, 0.7606], ["O", 0.5978, 0.886, 0.9168], ["O", 0.1041, 0.8625, 0.6881], ["P", 0.5157, 0.0006, 0.5037], ["O", 0.8961, 0.355, 0.4913], ["O", 0.9598, 0.2537, 0.859], ["P", 0.8523, 0.9046, 0.4503], ["P", 0.6887, 0.2298, 0.6616], ["O", 0.4752, 0.7548, 0.9599], ["O", 0.1111, 0.7064, 0.4866], ["O", 0.5355, 0.3108, 0.4624], ["O", 0.7241, 0.3311, 0.6845], ["O", 0.21, 0.6641, 0.6837], ["O", 0.701, 0.2438, 0.5069], ["O", 0.1391, 0.085, 0.678], ["O", 0.3554, 0.1019, 0.8465], ["P", 0.5116, 0.9969, 0.9152], ["O", 0.0492, 0.0406, 0.562], ["O", 0.9681, 0.1508, 0.7934], ["O", 0.6101, 0.1053, 0.394], ["O", 0.0854, 0.4832, 0.6561], ["O", 0.107, 0.5073, 0.7261], ["O", 0.2105, 0.9368, 0.9512], ["P", 0.0304, 0.2175, 0.822], ["P", 0.8685, 0.364, 0.8672], ["O", 0.917, 0.4595, 0.8365], ["O", 0.4946, 0.0655, 0.9497], ["O", 0.2717, 0.3014, 0.8764], ["P", 0.3683, 0.9112, 0.4418], ["P", 0.4022, 0.3694, 0.45], ["O", 0.5031, 0.8499, 0.8403], ["P", 0.4129, 0.9717, 0.6114], ["O", 0.2689, 0.189, 0.5614], ["O", 0.3127, 0.7859, 0.4355], ["O", 0.9694, 0.7548, 0.961], ["O", 0.9334, 0.8867, 0.909], ["P", 0.2013, 0.2888, 0.5854], ["O", 0.6976, 0.7103, 0.9495], ["O", 0.0498, 0.5552, 0.7907], ["O", 0.6545, 0.1537, 0.9907], ["O", 0.2404, 0.037, 0.7454], ["O", 0.2767, 0.0042, 0.6283], ["O", 0.7815, 0.4032, 0.9604], ["P", 0.4982, 0.1349, 0.843], ["O", 0.1318, 0.5037, 0.8587], ["O", 0.9083, 0.1523, 0.607]]}, "definitions": "The barrier for holes is the channel's valence edge less the insulator's, and that for electrons is the insulator's conduction edge less the channel's. By our own rule, the glass's valence edge passes over one filled level for every 20 anions, which in oxides usually puts it 0.2 to 0.7 eV under the highest, and with nitrogen can put it further. Its conduction edge passes over up to as many empty levels that are spread over fewer than ten atoms.", "run_times": ["r²SCAN and HSE06 on the channel's crystal in our DFT code (8 atoms): 40 s on 16 vCPUs (AMD EPYC).", "melt, quench and vibrations of the glass with PET-MAD, 6 runs (112 atoms): 2,227 to 4,585 s each on 4 vCPUs (AMD EPYC).", "r²SCAN relaxation of the glass in our DFT code, 6 runs (112 atoms): 419 to 1,302 s each on 16 vCPUs (AMD EPYC, Intel Xeon).", "levels of the glass in our DFT code, once with HSE06 and twice with dielectric-dependent PBE0, 6 runs (112 atoms): 231 to 445 s each on 16 vCPUs (AMD EPYC, Intel Xeon).", "melt and quench of the insulator on the channel with PET-MAD, 10 runs (230 atoms): 1,187 to 2,757 s each on 16 vCPUs (AMD EPYC).", "r²SCAN relaxation of the stack in our DFT code, 10 runs (230 atoms): 268 to 618 s each on 16 vCPUs (AMD EPYC, Intel Xeon)."]}